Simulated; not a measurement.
{"formula": "TmRu4B4", "space_group": "I4_1/acd", "property": "plasma frequency and Fermi velocity", "method": {"name": "r²SCAN", "program": "Our DFT code and BoltzTraP2 26.3.1", "known_error": "In our tests on 28 metals, its plasma frequencies missed the measured ones by 13% in the median and were mostly too high, most of all in the magnets Fe and FeSn, at 1.7 and 2.6 times the measured."}, "notes": ["BoltzTraP2 interpolated the bands from 330 irreducible k-points. The sums over the Fermi surface are at 300 K, without spin–orbit coupling. The plasma frequency is Drude's, unscreened. All electrons are taken to have one mean free path λ, which isn't calculated. Correlations that make electrons heavier are left out.", "The remaining notes are on the crystal's structure and ground state.", "Tm is calculated as trivalent, with its 4f electrons held in the core, so their moment and levels are left out. Its PAW file is pslibrary's, regenerated with an added f projector that was set by agreement with VASP."], "caution": "The crystal's structure or ground state is in some doubt; see the notes after the results.", "values": {"plasma_frequency_eV": 2.14, "rms_fermi_velocity_1e5_m_per_s": 1.57, "resistivity_times_mean_free_path_1e-16_ohm_m2": 18.2, "lowest_plasma_frequency_eV": 1.8, "highest_plasma_frequency_eV": 2.29, "resistivity_times_mean_free_path_along_best_axis_1e-16_ohm_m2": 16.1, "resistivity_times_mean_free_path_along_worst_axis_1e-16_ohm_m2": 24.5}, "structure": {"origin_choice": 2, "cell": {"a": 7.414, "c": 14.953}, "sites": [["Tm", "8b", 0, 0.25, 0.125], ["Ru", "32g", 0.1151, 0.1004, 0.4366], ["B", "32g", 0.1398, 0.0824, 0.2937]], "relaxed_in": "r²SCAN", "starting_structure": "a calculated one from the Materials Project"}, "ground_state": {"method": "r²SCAN", "program": "our DFT code", "energy_above_hull_meV_per_atom": 0, "magnetic_order_without_4f_moments": "none"}, "notes_on_the_results": {"notes": ["The plasma frequency is 2.29 eV in the ab plane and 1.80 along c, with a root mean square of 2.14. On their own k-mesh, these sums have 0.81 states per eV and atom at the Fermi level.", "The resistivity times λ is 16.1 × 10⁻¹⁶ Ω m² in the ab plane and 24.5 along c, with a harmonic mean of 18.2.", "The remaining notes are on the crystal's structure and ground state.", "Learned potentials relaxed some other structures of this formula and put them higher, and DFT didn't calculate them, so one may still be lower."]}, "run_times": {"this_property": ["Our DFT code, r²SCAN single point with band energies, 7 runs (36 atoms, 147 k-points): from 20 s (bands at 27 k-points) to 1.9 min (bands at 320 k-points) on 16 vCPUs (AMD EPYC), summing to 8.4 min.", "BoltzTraP2, band interpolation and Boltzmann transport, 4 runs (36 atoms, 13 bands): from 3 s (27 irreducible k-points) to 4 s (330 irreducible k-points) on 4 vCPUs (AMD EPYC), summing to 13 s.", "Together these used 2.3 vCPU-hours."]}}